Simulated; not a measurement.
{"formula": "Ca3La2Pt4", "space_group": "P2_1/c", "property": "electric field gradients and quadrupole couplings", "method": {"name": "r²SCAN", "program": "dft", "known_error": "These runs use's own PAW data, which differ from the ground state's."}, "notes": ["The gradients are for atoms at rest. Vzz is the tensor's principal value of largest size. A coupling is the size of eQVzz/h, for the isotope's tabulated quadrupole moment Q (Stone, IAEA, INDC(NDS)-0833, 2021). A site's number counts its element's sites in the structure's order.", "Spin–orbit coupling is left out, which can move the gradients at and beside Pt. In our tests it moved some heavy elements' by next to nothing, and Bi's in Bi₂Se₃ by over half."], "caution": "Some of these results are doubtful; see the notes after them.", "values": {"sites": {"Ca1": {"Vzz_1e21_V_per_m2": 1.04, "asymmetry": 0.55, "isotope": "43Ca", "quadrupole_coupling_size_MHz": 1.03, "highest_NQR_line_MHz": 0.213}, "Ca2": {"Vzz_1e21_V_per_m2": 1.6, "asymmetry": 0.45, "isotope": "43Ca", "quadrupole_coupling_size_MHz": 1.58, "highest_NQR_line_MHz": 0.331}, "La": {"Vzz_1e21_V_per_m2": 1.04, "asymmetry": 0.37, "isotope": "139La", "quadrupole_coupling_size_MHz": 5.18, "highest_NQR_line_MHz": 1.1}, "Pt1": {"Vzz_1e21_V_per_m2": -17.4, "asymmetry": 0.39, "Vzz_axis": "towards a neighbouring Pt"}, "Pt2": {"Vzz_1e21_V_per_m2": 14.5, "asymmetry": 0.94, "Vzz_axis": "at 66° to its shortest bond (to Ca)"}}}, "structure": {"cell": {"a": 7.871, "b": 7.857, "c": 7.542, "beta": 108.54}, "sites": [["Ca", "2a", 0, 0, 0], ["Ca", "4e", 0.2488, 0.177, 0.7552], ["La", "4e", 0.3083, 0.683, 0.9288], ["Pt", "4e", 0.027, 0.6309, 0.1284], ["Pt", "4e", 0.4233, 0.0257, 0.1512]], "relaxed_in": "r²SCAN", "starting_structure": "a calculated one from the Alexandria database"}, "ground_state": {"method": "r²SCAN", "program": "dft", "energy_above_hull_meV_per_atom": 0, "magnetic_order": "none"}, "notes_on_the_results": {"notes": ["By Löwdin's projections in the DFT code, Pt1's d orbitals hold 9.14 electrons, and dxy + dx²−y² − (dxz + dyz)/2 − dz² is +0.04, with z along the axis of Vzz; Pt2's d orbitals hold 9.14 electrons, and dxy + dx²−y² − (dxz + dyz)/2 − dz² is +0.01, with z along the axis of Vzz. These counts move charge from anions to cations, so they compare only between sites with like neighbours, and to about 0.03 electron. A positive imbalance makes Vzz more positive, but uneven p orbitals, which aren't counted, often outweigh it.", "The gradient at Pt1 and Pt2 is what is left of large parts that cancel.", "At Ca1, Ca2 and La, a coarser mesh of k-points may change the gradient by up to a quarter, or by 0.04 × 10²¹ V/m² where it is small.", "We haven't compared a gradient at Pt1 and Pt2 with measurement, so the known error doesn't cover it.", "Where the asymmetry is near 1, Vzz's sign and axis say little."]}, "run_times": {"this_property": ["r²SCAN single point with electric field gradients (18 atoms, 432 k-points): 2.5 min on 16 vCPUs (Intel Xeon).", "r²SCAN single point with electric field gradients on a coarser k-mesh as a check (18 atoms, 240 k-points): 3.5 min on 4 vCPUs (Intel Xeon).", "r²SCAN single point (18 atoms, 240 k-points): 60 s on 16 vCPUs (Intel Xeon).", "Together these used 70 vCPU-minutes."]}}